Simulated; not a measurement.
{"formula": "NaPbN", "space_group": "P-1", "property": "relaxed structure and formation energy", "method": {"name": "r²SCAN", "program": "dft", "known_error": "On compounds other than oxides and halides in our tests, it missed measured formation enthalpies by 0.06 eV per atom and volumes by 1.6% on average. Its competing phases and elements may have used any of our builds. Put on one zero, their energies agreed within 0.13 meV per atom in nine of ten, but about one magnetic run in fifty ended in another state."}, "notes": ["DFT took every step of the relaxation. No distortion of lower symmetry was looked for, except any that an order of spins or orbitals brings, so the crystal may be unstable against one.", "The values with spin–orbit coupling rest on a further run, with no atom moved and the spins started along c. All the others leave it out.", "The hull is built from a list of measured and predicted phases of these elements, in the same method. Most of those were relaxed by a learned potential and then loosely by DFT, which in a few left the potential's cell as it was.", "Without spin–orbit coupling, which lowers free atoms of Tl, Pb, Bi and Po, the cohesive energy is too high.", "The states at the Fermi level are averaged over about 0.1 eV.", "The formation energy is relative to bcc Na, fcc Pb and N₂ molecules.", "Our list of phases has no other structure of this formula, so none was compared."], "caution": "Some of these results are doubtful; see the notes after them.", "values": {"formation_energy_eV_per_atom": -0.085, "energy_above_hull_meV_per_atom": 102, "cohesive_energy_eV_per_atom": 2.98, "band_gap_eV": 0.0, "states_at_fermi_level_per_eV_per_atom": 0.46, "unenhanced_sommerfeld_coefficient_mJ_per_K2_per_mol_of_atoms": 1.08, "density_g_per_cm3": 6.07, "volume_Å3_per_atom": 22.27, "magnetic_order": "antiferromagnetic", "kind_of_order_is_decided_in_this_method": true, "net_moment_μB_per_formula_unit": 0.0, "formation_energy_with_spin_orbit_eV_per_atom": -0.092, "band_gap_with_spin_orbit_eV": 0.0, "states_at_fermi_level_with_spin_orbit_per_eV_per_atom": 0.49, "dimensions_of_bonding": 3, "is_polar": false, "nearest_neighbours_Å": {"N–N": 1.18, "Na–N": 2.48, "Pb–Pb": 3.14}, "neighbours": {"Na": "3 N at 2.48 Å and 3 Pb (1 at 3.38, 1 at 3.40 and 1 at 3.41 Å) [3 more N at 3.27 to 3.28 Å]", "Pb": "8 Pb (2 at 3.14 and 6 at 3.58 to 3.67 Å) and 3 Na (1 at 3.38, 1 at 3.40 and 1 at 3.41 Å)", "N": "1 N at 1.18 Å and 3 Na at 2.48 Å"}, "shortest_distances_of_other_pairs_Å": {"Na–Na": 3.58}, "lowest_mixture_of_other_formulas": [{"formula": "NaPb", "space_group": "I4_1/acd", "share_of_atoms": 0.667, "formation_energy_eV_per_atom": -0.273, "structure_is_from": "the Materials Project"}, {"formula": "N2", "space_group": "Pa-3", "share_of_atoms": 0.333, "formation_energy_eV_per_atom": -0.016, "structure_is_from": "the Materials Project"}], "energy_above_that_mixture_meV_per_atom": 102}, "structure": {"cell": {"a": 3.577, "b": 3.619, "c": 11.827, "alpha": 89.46, "beta": 85, "gamma": 61.24}, "sites": [["Na", "2i", 0.2225, 0.1363, 0.3363], ["Pb", "2i", 0.0395, 0.2342, 0.8909], ["N", "2i", 0.4824, 0.5073, 0.5502]], "relaxed_in": "r²SCAN", "before_relaxation": {"source": "a calculated one from the Alexandria database", "space_group": "P-1", "cell": {"a": 3.394, "b": 3.548, "c": 13.13, "alpha": 88.4, "beta": 85.41, "gamma": 62.82}, "sites": [["Na", "2i", 0.2233, 0.1416, 0.3325], ["Pb", "2i", 0.0419, 0.238, 0.8863], ["N", "2i", 0.486, 0.5031, 0.5448]]}}, "notes_on_the_results": {"notes": ["Through its 3 N, Na shares corners with 6 Na (Na–N–Na 92 to 95°). That count leaves out Pb.", "Started from a learned potential's guess instead, DFT relaxes the crystal into another form, which isn't clearly lower.", "Only some starts reach its moments, and DFT often gives such a metal moments that the real one lacks, so this one's may not be real."]}, "run_times": {"relaxation_and_ground_state": ["The learned potential PET-MAD, first guess at the structure, which DFT may not use (6 atoms): 17 s on 4 vCPUs (AMD EPYC).", "r²SCAN single point, 4 runs (6 atoms): from 13 s (280 k-points, light settings) to 19 s (84 k-points, spin-polarised) on 4 vCPUs (Intel Xeon), summing to 65 s.", "r²SCAN single point, 26 runs (spin-polarised): from 6 s (6 atoms, 300 k-points, light settings) to 31 s (12 atoms, 336 k-points) on 16 vCPUs, summing to 5.6 min.", "r²SCAN relaxation, 18 runs: from 14 s (6 atoms, 112 k-points, spin-polarised, 7 steps) to 3.7 min (6 atoms, 672 k-points, spin-polarised, 9 steps) on 16 vCPUs, summing to 15 min.", "r²SCAN single point with band energies (12 atoms, 336 k-points, bands at 454 k-points, spin-polarised): 51 s on 16 vCPUs (Intel Xeon).", "r²SCAN single point with density of states (12 atoms, 96 k-points, 768-point k-mesh for the density of states, spin-polarised): 24 s on 16 vCPUs (Intel Xeon).", "r²SCAN+SOC single point with density of states (12 atoms, 96 k-points, 768-point k-mesh for the density of states): 2.8 min on 16 vCPUs (Intel Xeon).", "Together these used 6.6 vCPU-hours."]}}